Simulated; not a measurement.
{"formula": "CrRh6Ir2", "space_group": "C2/m", "property": "orbital make-up of the electronic states", "method": {"name": "r²SCAN, with Löwdin's projections of the states", "program": "our DFT code", "known_error": "In our tests on 61 crystals, our DFT code and VASP agreed within 0.05 eV on a centre and 1 point on a share nine times in ten, but another choice of orbitals often changes a share by 10 to 60% of itself, and typically moves a centre by 0.1 eV, or by 0.3 for an early metal's d and 0.7 for a metal's p."}, "notes": ["Our DFT code projects the states on free atoms' orbitals, made orthogonal by Löwdin's method, and our own script averages over energy, so counts and shares are approximate.", "A shell's centre is the mean energy of the middle 80% of its filled states, over all its element's atoms, and its marks are the means around their 10% and 90% points. Its count includes its share of the bonds, so a formally empty shell has one too.", "Energies are from the Fermi level, and states are counted down to −12 eV, or −17 for Cr 3d. A shell may have gaps between its marks, so its centre is a mean and needn't be a level. Weight in a distant band can pull a mark far out, and the centre too.", "Densities of states are of both spins, and are converged to about 5%, except beside narrow peaks and in dips. Those at the Fermi level are averaged over about 0.1 eV, so beside a steep edge they take in its tail.", "The rest of the states lies in shells that aren't named, such as most elements' outer s, or in no orbital, as between the atoms. Most metals' empty p shells aren't projected on, so their neighbours' counts and shares take in part of that weight.", "These states are calculated without spin–orbit coupling, which would split Ir 5d.", "The remaining notes are on the crystal's structure and ground state.", "r²SCAN puts the magnetic metals Cr, Fe and Co too low in energy beside many of their compounds, so one that has been made can seem unstable, most of all where that element is among its competing phases.", "r²SCAN can give a metal moments that are too large, or that the real one lacks, and can choose the wrong order."], "values": {"filled_shells": {"Cr 3d": {"electrons_per_atom": 4.9, "centre_eV": -2.3, "lower_mark_eV": -5.2, "upper_mark_eV": -0.5}, "Rh 4d": {"electrons_per_atom": 8.2, "centre_eV": -3.19, "lower_mark_eV": -5.7, "upper_mark_eV": -0.8}, "Ir 5d": {"electrons_per_atom": 7.8, "centre_eV": -3.61, "lower_mark_eV": -5.8, "upper_mark_eV": -0.8}}, "states_at_the_fermi_level_per_eV_per_atom": 1.07, "mean_states_per_eV_per_atom_in_ranges_from_the_fermi_level": {"−1.5 to 0 eV": 1.19, "−0.3 to 0 eV": 1.05, "0 to 0.3 eV": 1.06, "0 to 1.5 eV": 1.0}, "shares_at_the_fermi_level_percent": {"Rh 4d": 62, "Ir 5d": 22, "Cr 3d": 10, "the rest": 6}, "states_at_the_fermi_level_per_eV_per_atom_of_its_element": {"Cr 3d": 0.92, "Rh 4d": 1.0, "Ir 5d": 1.07}}, "structure": {"cell": {"a": 8.503, "b": 3.799, "c": 8.063, "beta": 108.46}, "sites": [["Cr", "2a", 0, 0, 0], ["Rh", "4i", 0.0007, 0, 0.6737], ["Rh", "4i", 0.3333, 0, 0.1076], ["Rh", "4i", 0.3345, 0, 0.4469], ["Ir", "4i", 0.3337, 0, 0.778]], "relaxed_in": "r²SCAN", "starting_structure": "a calculated one from the Alexandria database"}, "ground_state": {"method": "r²SCAN", "program": "our DFT code", "energy_above_hull_meV_per_atom": 24, "magnetic_order": "antiferromagnetic"}, "notes_on_the_results": {"notes": ["Within 1.5 eV of the Fermi level the density of states, per eV and atom and averaged over about 0.1 eV, is highest (1.47) at +0.70 eV. Within 1.5 eV of the Fermi level it is lowest (0.36) at the upper end of that range."]}, "run_times": {"this_property": ["Our DFT code, r²SCAN single point with density of states (18 atoms, 225 k-points, 1,224-point k-mesh for the density of states, spin-polarised): 4.9 min on 16 vCPUs (Intel Xeon)."]}}